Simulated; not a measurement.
{"formula": "CH3NH3AsO2·H2O", "space_group": "P2_1", "property": "Raman spectrum", "method": {"name": "harmonic modes at Γ, from force constants by displacements in r²SCAN+rVV10, and Born charges and Raman tensors by perturbation theory in r²SCAN, with Placzek's formula for a powder's areas at 532 nm and 300 K, off resonance", "program": "The DFT code, with our own scripts for the modes, their symmetries and their areas", "known_error": "In our tests on 40 insulators, half of 110 measured Raman lines were met within 1.4%, and nine in ten within 7%; the line of largest area was the one that is measured strongest in 8 of 10 crystals (whose spectra we took from memory), and no efficiency was set against a measured one."}, "notes": ["Strongest means of largest area. Widths aren't calculated, and a narrow line may stand taller.", "Only a few kinds of bond are examined in naming a mode's motion, so it may also stretch others.", "Stability away from Γ wasn't calculated.", "The remaining notes are on the crystal's structure and ground state.", "The gap in r²SCAN+rVV10 is typically 20 to 30% too narrow, by our tests."], "caution": "Some of these results are doubtful; see the notes after them.", "structure": {"cell": {"a": 5.411, "b": 4.652, "c": 10.226, "beta": 94.47}, "sites": [["C", "2a", 0.0411, 0, 0.1603], ["H", "2a", 0.1102, 1.0002, 0.3623], ["H", "2a", 0.1212, 0.4986, 0.9097], ["H", "2a", 0.149, 0.1939, 0.1462], ["H", "2a", 0.1491, 0.6806, 0.6899], ["H", "2a", 0.1453, 0.3096, 0.6904], ["H", "2a", 0.1549, 0.8116, 0.145], ["H", "2a", 0.4206, 0.0025, 0.85], ["H", "2a", 0.4989, 0.8283, 0.9804], ["As", "2a", 0.4371, 0.4883, 0.395], ["O", "2a", 0.3004, 0.9944, 0.6877], ["O", "2a", 0.4349, 0.1094, 0.4431], ["O", "2a", 0.4859, 0.5156, 0.0635], ["N", "2a", 0.0415, 0.4964, 0.7048]], "relaxed_in": "r²SCAN+rVV10", "starting_structure": "a measured one from the Crystallography Open Database"}, "values": {"lines_allowed_by_symmetry": 81, "strongest_line_cm-1": 447, "strongest_line_percent_of_area": 13, "strongest_line_efficiency_1e-9_per_cm_per_sr": 73, "total_efficiency_1e-9_per_cm_per_sr": 570, "lines": [{"frequency_cm-1": 54, "symmetry": "A", "area_percent_of_strongest": 2, "kinetic_energy_and_motion": "O 74%, As 16%; shifts H₂O groups"}, {"frequency_cm-1": 65, "symmetry": "A", "area_percent_of_strongest": 6, "kinetic_energy_and_motion": "O 42%, As 40%"}, {"frequency_cm-1": 71, "symmetry": "B", "area_percent_of_strongest": 3, "kinetic_energy_and_motion": "O 73%"}, {"frequency_cm-1": 94, "symmetry": "B", "area_percent_of_strongest": 4, "kinetic_energy_and_motion": "O 50%, C 21%"}, {"frequency_cm-1": 97, "symmetry": "A", "area_percent_of_strongest": 16, "kinetic_energy_and_motion": "O 55%, N 21%"}, {"frequency_cm-1": 105, "symmetry": "B", "area_percent_of_strongest": 4, "kinetic_energy_and_motion": "C 37%, N 30%, H 15%; shifts CH₃NH₃ groups"}, {"frequency_cm-1": 111, "symmetry": "A", "area_percent_of_strongest": 25, "kinetic_energy_and_motion": "C 33%, N 31%, O 18%; shifts CH₃NH₃ groups"}, {"frequency_cm-1": 116, "symmetry": "B", "area_percent_of_strongest": "<1", "kinetic_energy_and_motion": "C 32%, O 29%, As 17%"}, {"frequency_cm-1": 125, "symmetry": "A", "area_percent_of_strongest": 2, "kinetic_energy_and_motion": "C 54%, H 27%"}, {"frequency_cm-1": 128, "symmetry": "A", "area_percent_of_strongest": 5, "kinetic_energy_and_motion": "O 67%; shifts H₂O groups"}, {"frequency_cm-1": 136, "symmetry": "A", "area_percent_of_strongest": 12, "kinetic_energy_and_motion": "C 48%, H 28%, O 16%"}, {"frequency_cm-1": 150, "symmetry": "B", "area_percent_of_strongest": "<1", "kinetic_energy_and_motion": "C 46%, H 23%, O 23%"}, {"frequency_cm-1": 158, "symmetry": "B", "area_percent_of_strongest": 3, "kinetic_energy_and_motion": "O 30%, H 27%, N 18%"}, {"frequency_cm-1": 180, "symmetry": "A", "area_percent_of_strongest": 9, "kinetic_energy_and_motion": "As 51%, O 40%"}, {"frequency_cm-1": 193, "symmetry": "B", "area_percent_of_strongest": "<1", "kinetic_energy_and_motion": "H 89%; turns CH₃NH₃ groups"}, {"frequency_cm-1": 202, "symmetry": "B", "area_percent_of_strongest": "<1", "kinetic_energy_and_motion": "O 75%"}, {"frequency_cm-1": 207, "symmetry": "A", "area_percent_of_strongest": 1, "kinetic_energy_and_motion": "H 86%; turns CH₃NH₃ groups"}, {"frequency_cm-1": 238, "symmetry": "A", "area_percent_of_strongest": 8, "kinetic_energy_and_motion": "O 28%, As 28%, N 25%"}, {"frequency_cm-1": 243, "symmetry": "B", "area_percent_of_strongest": 3, "kinetic_energy_and_motion": "N 52%, H 22%"}, {"frequency_cm-1": 243, "symmetry": "A", "area_percent_of_strongest": 5, "kinetic_energy_and_motion": "N 49%, O 21%, H 21%"}, {"frequency_cm-1": 248, "symmetry": "A", "area_percent_of_strongest": 8, "kinetic_energy_and_motion": "O 56%, N 22%"}, {"frequency_cm-1": 259, "symmetry": "B", "area_percent_of_strongest": 6, "kinetic_energy_and_motion": "As 58%, N 25%"}, {"frequency_cm-1": 332, "symmetry": "B", "area_percent_of_strongest": 21, "kinetic_energy_and_motion": "O 74%"}, {"frequency_cm-1": 348, "symmetry": "A", "area_percent_of_strongest": 5, "kinetic_energy_and_motion": "O 87%"}, {"frequency_cm-1": 362, "symmetry": "A", "area_percent_of_strongest": 2, "kinetic_energy_and_motion": "O 79%"}, {"frequency_cm-1": 362, "symmetry": "B", "area_percent_of_strongest": 7, "kinetic_energy_and_motion": "O 82%; shifts H₂O groups"}, {"frequency_cm-1": 396, "symmetry": "B", "area_percent_of_strongest": 4, "kinetic_energy_and_motion": "O 87%"}, {"frequency_cm-1": 447, "symmetry": "A", "area_percent_of_strongest": 100, "kinetic_energy_and_motion": "O 66%, As 33%; stretches As–O"}, {"frequency_cm-1": 548, "symmetry": "B", "area_percent_of_strongest": "<1", "kinetic_energy_and_motion": "O 85%"}, {"frequency_cm-1": 554, "symmetry": "A", "area_percent_of_strongest": 1, "kinetic_energy_and_motion": "O 91%; stretches As–O"}, {"frequency_cm-1": 591, "symmetry": "A", "area_percent_of_strongest": 5, "kinetic_energy_and_motion": "H 97%; bends CH₃NH₃ groups"}, {"frequency_cm-1": 593, "symmetry": "B", "area_percent_of_strongest": 4, "kinetic_energy_and_motion": "H 97%; bends CH₃NH₃ groups"}, {"frequency_cm-1": 653, "symmetry": "A", "area_percent_of_strongest": "<1", "kinetic_energy_and_motion": "H 99%; turns H₂O groups"}, {"frequency_cm-1": 670, "symmetry": "B", "area_percent_of_strongest": 2, "kinetic_energy_and_motion": "O 83%; stretches As–O"}, {"frequency_cm-1": 755, "symmetry": "A", "area_percent_of_strongest": 8, "kinetic_energy_and_motion": "H 87%; turns H₂O groups"}, {"frequency_cm-1": 761, "symmetry": "B", "area_percent_of_strongest": 7, "kinetic_energy_and_motion": "H 62%, O 31%; turns H₂O groups"}, {"frequency_cm-1": 768, "symmetry": "A", "area_percent_of_strongest": 35, "kinetic_energy_and_motion": "O 61%, H 26%; stretches As–O"}, {"frequency_cm-1": 777, "symmetry": "B", "area_percent_of_strongest": "<1", "kinetic_energy_and_motion": "H 58%, O 37%; turns H₂O groups"}, {"frequency_cm-1": 820, "symmetry": "B", "area_percent_of_strongest": "<1", "kinetic_energy_and_motion": "H 70%, O 27%; turns H₂O groups"}, {"frequency_cm-1": 849, "symmetry": "A", "area_percent_of_strongest": 2, "kinetic_energy_and_motion": "H 84%; turns H₂O groups"}, {"frequency_cm-1": 928, "symmetry": "B", "area_percent_of_strongest": "<1", "kinetic_energy_and_motion": "H 97%; turns H₂O groups"}, {"frequency_cm-1": 994, "symmetry": "A", "area_percent_of_strongest": 2, "kinetic_energy_and_motion": "H 93%; bends CH₃NH₃ groups"}, {"frequency_cm-1": 1001, "symmetry": "B", "area_percent_of_strongest": "<1", "kinetic_energy_and_motion": "H 94%; bends CH₃NH₃ groups"}, {"frequency_cm-1": 1011, "symmetry": "B", "area_percent_of_strongest": "<1", "kinetic_energy_and_motion": "C 43%, N 41%, H 15%; stretches C–N"}, {"frequency_cm-1": 1012, "symmetry": "A", "area_percent_of_strongest": 12, "kinetic_energy_and_motion": "C 44%, N 41%; stretches C–N"}, {"frequency_cm-1": 1016, "symmetry": "B", "area_percent_of_strongest": 5, "kinetic_energy_and_motion": "H 90%; bends CH₃NH₃ groups"}, {"frequency_cm-1": 1021, "symmetry": "A", "area_percent_of_strongest": "<1", "kinetic_energy_and_motion": "H 91%; bends CH₃NH₃ groups"}, {"frequency_cm-1": 1324, "symmetry": "A", "area_percent_of_strongest": "<1", "kinetic_energy_and_motion": "H 73%; bends CH₃NH₃ groups"}, {"frequency_cm-1": 1330, "symmetry": "B", "area_percent_of_strongest": 1, "kinetic_energy_and_motion": "H 74%; bends CH₃NH₃ groups"}, {"frequency_cm-1": 1338, "symmetry": "A", "area_percent_of_strongest": "<1", "kinetic_energy_and_motion": "H 75%; bends CH₃NH₃ groups"}, {"frequency_cm-1": 1339, "symmetry": "B", "area_percent_of_strongest": "<1", "kinetic_energy_and_motion": "H 74%; bends CH₃NH₃ groups"}, {"frequency_cm-1": 1456, "symmetry": "A", "area_percent_of_strongest": 1, "kinetic_energy_and_motion": "H 86%; bends CH₃NH₃ groups"}, {"frequency_cm-1": 1457, "symmetry": "B", "area_percent_of_strongest": "<1", "kinetic_energy_and_motion": "H 86%; bends CH₃NH₃ groups"}, {"frequency_cm-1": 1494, "symmetry": "A", "area_percent_of_strongest": "<1", "kinetic_energy_and_motion": "H 97%; bends CH₃NH₃ groups"}, {"frequency_cm-1": 1504, "symmetry": "B", "area_percent_of_strongest": "<1", "kinetic_energy_and_motion": "H 97%; bends CH₃NH₃ groups"}, {"frequency_cm-1": 1509, "symmetry": "B", "area_percent_of_strongest": 6, "kinetic_energy_and_motion": "H 97%; bends CH₃NH₃ groups"}, {"frequency_cm-1": 1515, "symmetry": "A", "area_percent_of_strongest": 3, "kinetic_energy_and_motion": "H 97%; bends CH₃NH₃ groups"}, {"frequency_cm-1": 1574, "symmetry": "B", "area_percent_of_strongest": "<1", "kinetic_energy_and_motion": "H 89%; bends CH₃NH₃ groups"}, {"frequency_cm-1": 1579, "symmetry": "A", "area_percent_of_strongest": "<1", "kinetic_energy_and_motion": "H 89%; bends CH₃NH₃ groups"}, {"frequency_cm-1": 1663, "symmetry": "A", "area_percent_of_strongest": "<1", "kinetic_energy_and_motion": "H 97%; bends CH₃NH₃ groups"}, {"frequency_cm-1": 1665, "symmetry": "B", "area_percent_of_strongest": 3, "kinetic_energy_and_motion": "H 95%; bends H₂O groups"}, {"frequency_cm-1": 1681, "symmetry": "B", "area_percent_of_strongest": 2, "kinetic_energy_and_motion": "H 98%; bends CH₃NH₃ groups"}, {"frequency_cm-1": 1686, "symmetry": "A", "area_percent_of_strongest": "<1", "kinetic_energy_and_motion": "H 97%; bends CH₃NH₃ groups"}, {"frequency_cm-1": 1692, "symmetry": "B", "area_percent_of_strongest": 1, "kinetic_energy_and_motion": "H 98%; bends CH₃NH₃ groups"}, {"frequency_cm-1": 1692, "symmetry": "A", "area_percent_of_strongest": 1, "kinetic_energy_and_motion": "H 97%; bends CH₃NH₃ groups"}, {"frequency_cm-1": 2777, "symmetry": "B", "area_percent_of_strongest": 78, "kinetic_energy_and_motion": "H 89%; stretches N–H antisymmetrically"}, {"frequency_cm-1": 2777, "symmetry": "A", "area_percent_of_strongest": 10, "kinetic_energy_and_motion": "H 89%; stretches N–H antisymmetrically"}, {"frequency_cm-1": 2882, "symmetry": "B", "area_percent_of_strongest": 7, "kinetic_energy_and_motion": "H 95%; stretches N–H"}, {"frequency_cm-1": 2885, "symmetry": "A", "area_percent_of_strongest": 57, "kinetic_energy_and_motion": "H 95%; stretches N–H"}, {"frequency_cm-1": 3041, "symmetry": "B", "area_percent_of_strongest": "<1", "kinetic_energy_and_motion": "H 97%; stretches C–H symmetrically"}, {"frequency_cm-1": 3043, "symmetry": "A", "area_percent_of_strongest": 81, "kinetic_energy_and_motion": "H 97%; stretches C–H symmetrically"}, {"frequency_cm-1": 3129, "symmetry": "A", "area_percent_of_strongest": 2, "kinetic_energy_and_motion": "H 90%; stretches C–H antisymmetrically"}, {"frequency_cm-1": 3130, "symmetry": "B", "area_percent_of_strongest": 18, "kinetic_energy_and_motion": "H 90%; stretches C–H antisymmetrically"}, {"frequency_cm-1": 3142, "symmetry": "B", "area_percent_of_strongest": 5, "kinetic_energy_and_motion": "H 90%; stretches C–H antisymmetrically"}, {"frequency_cm-1": 3142, "symmetry": "A", "area_percent_of_strongest": 17, "kinetic_energy_and_motion": "H 90%; stretches C–H antisymmetrically"}, {"frequency_cm-1": 3180, "symmetry": "A", "area_percent_of_strongest": 46, "kinetic_energy_and_motion": "H 95%; stretches O–H"}, {"frequency_cm-1": 3277, "symmetry": "B", "area_percent_of_strongest": 2, "kinetic_energy_and_motion": "H 93%; stretches N–H"}, {"frequency_cm-1": 3283, "symmetry": "A", "area_percent_of_strongest": 27, "kinetic_energy_and_motion": "H 93%; stretches N–H"}, {"frequency_cm-1": 3292, "symmetry": "B", "area_percent_of_strongest": 1, "kinetic_energy_and_motion": "H 93%; stretches O–H"}, {"frequency_cm-1": 3353, "symmetry": "A", "area_percent_of_strongest": 45, "kinetic_energy_and_motion": "H 93%; stretches O–H"}, {"frequency_cm-1": 3372, "symmetry": "B", "area_percent_of_strongest": 8, "kinetic_energy_and_motion": "H 95%; stretches O–H"}], "optical_modes_by_where_symmetry_allows_them": {"Raman and infrared": "41A + 40B"}, "mean_electronic_permittivity": 2.58}, "ground_state": {"method": "r²SCAN+rVV10", "program": "dft", "energy_above_hull_meV_per_atom": 66, "magnetic_order": "none"}, "notes_on_the_results": {"notes": ["The line at 3043 cm⁻¹ is 81% as strong as the strongest, so a small error could make them change places.", "In the vibration at 447 cm⁻¹, with the largest move of an atom taken as 0.1 Å, the first-order changes of length include −0.01 to +0.08 Å for As–O (1.71 to 1.83 Å long, and changing most at 1.83).", "For the three strongest lines, the sites with at least 15% of the kinetic energy are: O2 (63%) and As (33%) in the A line at 447 cm⁻¹; H3 (40%), H6 (32%) and H2 (25%) in the A line at 3043 cm⁻¹; H4 (61%) and H5 (28%) in the B line at 2777 cm⁻¹. An element's sites are numbered in the structure's order.", "Polar modes are given at their transverse frequencies, with only the Raman area that is scattered within about 15 cm⁻¹ of those. Their longitudinal and oblique waves scatter at other frequencies, up to 3384 cm⁻¹, and are left out of the lines, the total and the shares."]}, "run_times": {"this_property": ["r²SCAN+rVV10 finite-difference Γ-point phonons with their ground state (28 atoms, 40 k-points): 3.9 min on 16 vCPUs (AMD EPYC).", "r²SCAN DFPT permittivity and Born charges with their ground state (28 atoms, 40 k-points, further k-points of its own for the field's response): 8 s on 16 vCPUs (AMD EPYC).", "r²SCAN DFPT Raman tensors and χ⁽²⁾ with their ground state (28 atoms, 24 k-points, 40-point k-mesh for the density and further k-points of its own for the field's response): 49 s on 16 vCPUs (AMD EPYC).", "Together these used 77 vCPU-minutes."]}}